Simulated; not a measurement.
{"formula": "Pd8InAl2", "space_group": "C2/m", "property": "Bader charges", "method": {"name": "r²SCAN, with Bader's analysis of the density", "program": "our DFT code", "known_error": "In our tests on over 100 crystals, our DFT code's and VASP's mean charges of an element differed by 0.01 e in the median, and by about 0.3 e at most, in perchlorates, where our DFT code's match a calculation with all the electrons."}, "notes": ["Sites are numbered by element in the order of the structure's list, and are given only where an element's atoms differ by 0.05 e or more.", "A Bader charge is not an oxidation state: in a salt it's usually smaller, and in an alloy it also counts how the atoms share the space.", "Our own script averages the atoms' charges, and gives any maximum of the density on a bond between two like atoms of a non-metal or metalloid to those atoms.", "Electrons between the atoms, as in an electride, count as an atom's unless the density has a maximum there."], "values": {"mean_charges_e": {"Pd": -0.58, "In": 0.79, "Al": 1.93}, "charges_of_unlike_sites_e": {"Pd1": -0.62, "Pd2": -0.55, "Pd3": -0.77, "Pd4": -0.39}, "mean_basin_volumes_Å3": {"Pd": 17.4, "In": 15.0, "Al": 6.1}}, "structure": {"cell": {"a": 13.724, "b": 4.072, "c": 6.291, "beta": 109.26}, "sites": [["Pd", "4i", 0.1056, 0, 0.4734], ["Pd", "4i", 0.1796, 0, 0.931], ["Pd", "4i", 0.3421, 0, 0.7719], ["Pd", "4i", 0.4583, 0, 0.2713], ["In", "2a", 0, 0, 0], ["Al", "4i", 0.283, 0, 0.3406]], "relaxed_in": "r²SCAN", "starting_structure": "a calculated one from the Alexandria database"}, "ground_state": {"method": "r²SCAN", "program": "our DFT code", "energy_above_hull_meV_per_atom": 29, "magnetic_order": "none"}, "run_times": {"this_property": ["Our DFT code, r²SCAN single point with Bader charges (11 atoms, 560 k-points): 12 s on 16 vCPUs (AMD EPYC)."]}}